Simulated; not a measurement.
{"formula": "Cu2MoS4", "space_group": "P-42m", "property": "point defect", "of": {"defect": "F on S's site"}, "method": {"name": "r²SCAN+rVV10 supercell at one k-point, searched from several starting structures in PBEsol, corrected for its size, and set against HSE06's band edges", "program": "VASP 6.6.1, with our DFT code for the band edges and the permittivity, our DFT code for the search for higher spins, and pydefect 0.10.1 for the correction"}, "notes": ["Charges from +1 to −1 were calculated, in a supercell of 56 atoms whose images lie 10.7 Å apart. There, at one mean-value k-point, away from Γ, VASP relaxed eleven defect structures with PBEsol, and then, with r²SCAN+rVV10, the best at each charge that the defect held. A relaxation stops, often at its first step in the second functional, once it is predicted to gain under 4 meV more in the first or 8 meV in the second, and that gain is counted. One that runs out of steps may have up to 50 meV left. The size correction (after Kumagai and Oba) uses a static permittivity of 5.0 to 7.7 by axis.", "Only the nearest neighbours are listed, so longer bonds may be left out.", "The remaining notes are on the crystal's structure and ground state.", "r²SCAN+rVV10 puts Cu's and Ag's filled d levels too high, so such a compound's gap is typically 0.6 to 1.1 eV too narrow, and can close."], "caution": "Some of these results are doubtful; see the notes after them.", "structure": {"cell": {"a": 5.36, "c": 5.166}, "sites": [["Cu", "2e", 0.5, 0, 0], ["Mo", "1a", 0, 0, 0], ["S", "4n", 0.2404, 0.2404, 0.2494]], "relaxed_in": "r²SCAN+rVV10", "starting_structure": "a calculated one from the Alexandria database"}, "values": {"host_band_gap_eV": 1.83, "stable_charges": [1, 0], "transition_levels": [{"charges": "+1/0", "above_valence_band_eV": 0.98, "below_conduction_band_eV": 0.85}], "formation_energy_with_fermi_level_at_valence_band_top_eV": {"+1": 0.54, "0": 1.51, "-1": 3.41}, "formation_energy_with_fermi_level_in_mid_gap_eV": 1.45, "growth_for_these_energies": {"favours_the_defect": "most", "chemical_potentials_from_elements_at_0_K_eV": {"F": -2.82, "S": -0.41}, "in_equilibrium_with": ["the phases into which the crystal would decompose, in its place", "solid MoS₂ from the Materials Project", "solid CuS from our own calculations", "solid Cu₃S₂ (structure by analogy)", "solid CuMoF₆ from the Materials Project"]}, "unpaired_electrons": {"+1": 0, "0": 1}, "capture_of_a_carrier": {"charge_before": 0, "captures": "hole", "zero_phonon_line_eV": 0.98, "relaxation_energy_eV": 0.12, "mean_phonon_energy_meV": 39, "huang_rhys_factor": null, "classical_barrier_to_nonradiative_capture_eV": null, "emission_peak_if_radiative_eV": 0.86, "emission_width_at_300_K_eV": 0.2}}, "ground_state": {"method": "r²SCAN+rVV10", "program": "our DFT code", "energy_above_hull_meV_per_atom": 75, "magnetic_order": "none"}, "notes_on_the_results": {"notes": ["Aligned by the mean electrostatic potential, HSE06's valence-band top lies 0.49 eV below r²SCAN+rVV10's, and its conduction-band bottom 0.18 eV above r²SCAN+rVV10's, whose gap is 1.16 eV with the supercell's settings. Unless it is said below, a deep level stays put while those edges move, so its depth changes by that edge's shift.", "No negative state was found to be stable in the gap (though the crossing (0/−1) lies only 0.07 eV inside the conduction band).", "At a charge of +1, it has 1 Mo at 1.88 Å, where S had 1 Mo at 2.23 Å and 2 Cu at 2.29 Å (of which 2 Cu are now 2.71 to 2.74 Å away). At a charge of 0, with one unpaired electron and 75% of the atoms' spin on one Mo, it has 1 Mo at 1.90 Å, where S had 1 Mo at 2.23 Å and 2 Cu at 2.29 Å (of which 2 Cu are now 2.66 to 2.91 Å away), and lies 0.3 Å off the site.", "These energies put the crystal 75 meV per atom above its competing phases of other formulas, so it is taken as level with them, which narrows the chemical potentials' range or fixes them.", "Where a closed shell's last filled and first empty orbitals lay close in energy and were at least partly localised, our DFT code relaxed it in r²SCAN+rVV10 both without spin and as a triplet. For the charge of −1, where they lay 0.29 eV apart, the triplet was then relaxed in VASP too, and there it lies 0.10 eV lower than the closed shell, and so takes its place. So the spin at −1 is unsure in r²SCAN+rVV10. No state with opposed spins and no net moment was sought.", "At a charge of 0 the defect can capture a hole from the valence-band top, which frees 0.98 eV. The atoms then move, by 1.4 amu^½ Å in mass-weighted distance, and give 0.12 eV to phonons, so the emission peaks at 0.86 eV. By the forces that set off that motion, the phonons' mean energy is 39 meV. That makes the band 0.16 eV wide at half its height in the cold, and 0.20 eV at 300 K. The classical barrier to capture and the Huang–Rhys factor are too sensitive to the small forces that were left on the initial structure to be given. Any error in HSE06's gap passes into these energies. Stiff modes rule the phonons' mean energy, so a Huang–Rhys factor made from it would be a lower bound. In our tests in GaN, this method's emission peaks were 0.15 to 0.9 eV too low.", "F₂ is taken as no richer than at 1000 K and 1 bar, and all else is at 0 K. No growth is in equilibrium with so unstable a crystal. Its own atoms' chemical potentials are on average 0.08 eV higher than those that are used, and one element's may be many times that, which would shift the formation energies, but not the levels.", "The remaining notes are on the crystal's structure and ground state.", "Another structure of this formula, one built by analogy with a form of Cu₂WS₄, in space group I-42m, lies 7 meV per atom below the crystal."], "on_the_method": {"known_error": "Twenty donors' levels were 0.15 eV from measured ones on average, but the seven deeper than 0.1 eV were 0.4 off and the worst 1.4; formation energies were 0.5 eV off for Schottky and Frenkel pairs, nearly all in halides, and a like calculation of neutral oxygen vacancies was 0.8 eV off."}}, "run_times": {"this_property": ["Our DFT code, r²SCAN single point, 2 runs (7 atoms): 6 s (54 k-points) and 12 s (250 k-points) on 4 vCPUs (AMD EPYC).", "Our DFT code, r²SCAN single point with band energies, 2 runs (7 atoms, 54 k-points): 8 s (bands at 62 k-points) and 10 s (bands at 24 k-points) on 4 vCPUs (AMD EPYC).", "Our DFT code, HSE06 single point with band energies (7 atoms, 108 k-points, bands at 7 k-points): 61 s on 16 vCPUs (AMD EPYC).", "Our DFT code, r²SCAN single point with band energies (7 atoms, 128 k-points, bands at 4 k-points): 7 s on 4 vCPUs (Intel Xeon).", "Our DFT code, r²SCAN DFPT Γ-point phonons, permittivity and Born charges with their ground state (7 atoms, 96 k-points, further k-points of its own for the field's response): 15 s on 16 vCPUs (AMD EPYC).", "pydefect, finite-size charge corrections, 14 runs: 2 to 3 s each on 4 vCPUs (AMD EPYC), summing to 30 s.", "Our DFT code, r²SCAN+rVV10 relaxation of a supercell's atoms, to compare its spins, 2 runs (56 atoms, 1 k-point): 74 s (1 step) and 7.2 min (spin-polarised, 5 steps) on 4 vCPUs (Intel Xeon).", "Its runs, timed or not, include those on the perfect crystal, and any on an element, but not those behind its hull of competing phases."]}}